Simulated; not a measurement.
{"formula": "Ga7AlP8", "space_group": "F-43m", "property": "surface energy and band edges", "of": {"face": "(1 1 1)", "terminations": ["half a plane of Ga, with 4 P at 0.79 Å beneath it as cut", "half a plane of Ga, with 4 P at 2.36 Å beneath it as cut"]}, "method": {"name": "r²SCAN on a slab", "program": "dft"}, "notes": ["The cut leaves half of one plane on each side, and a face that ends in a whole plane can have very different values.", "The cut breaks 15.5 Ga–P (2.36 Å) bonds per nm², for the two new faces together.", "The slab's two sides differ, so its energy and stress are their means, and any pair of numbers is in the order of the terminations.", "The slab is bare and stoichiometric. A learned potential (PET-OMat) chose its cut.", "The remaining notes are on the crystal's structure and ground state.", "The gap in r²SCAN is typically 20 to 30% too narrow, by our tests."], "caution": "Some of these results are doubtful; see the notes after them.", "values": {"mean_surface_energy_J_per_m2": null, "ionisation_energy_eV": null, "electron_affinity_eV": null}, "structure": {"cell": {"a": 10.912}, "sites": [["Ga", "4a", 0, 0, 0], ["Ga", "24g", 0.0001, 0.25, 0.25], ["Al", "4b", 0.5, 0.5, 0.5], ["P", "16e", 0.375, 0.375, 0.375], ["P", "16e", 0.875, 0.875, 0.875]], "relaxed_in": "r²SCAN", "starting_structure": "an ordered model of a disordered alloy, made by putting other elements into a structure from the Materials Project or the Crystallography Open Database and relaxing it with the learned potential PET-OMat", "slab": {"atoms": 48, "thickness_A": 18.9, "surface_cell": {"a": 7.72, "b": 7.72, "gamma": 120.0}}}, "ground_state": {"method": "r²SCAN", "program": "dft", "energy_above_hull_meV_per_atom": 2, "magnetic_order": "none"}, "notes_on_the_results": {"notes": ["As cut, the slab has an electric field inside, from a polar cut or from charge that passes between its sides, and it wasn't relaxed. Another termination of this face needn't have one. Such a field tilts a slab's levels, and makes its energy depend on its thickness. So its figures are unreliable, and none is given as a value."], "on_the_method": {"known_error": "None applies, since it gives no value."}}, "run_times": {"this_property": ["The learned potential PET-OMat, first guess at the structure, which DFT may not use (16 atoms): 8 s on 4 vCPUs (AMD EPYC).", "The learned potential PET-OMat, screening and relaxations of candidate slabs, 4 runs (at most 128 atoms): from 77 s (1 face) to 2.6 min (7 faces) on 16 vCPUs, summing to 7.0 min.", "r²SCAN single point, 14 runs: from 9 s (48 atoms, 9 k-points, cell with vacuum) to 4.6 min (96 atoms, 49 k-points, cell with vacuum) on 16 vCPUs (AMD EPYC), summing to 22 min.", "r²SCAN single point, 10 runs: from 15 s (16 atoms, 36 k-points) to 1.8 min (16 atoms, 539 k-points) on 4 vCPUs (AMD EPYC), summing to 5.5 min.", "r²SCAN single point (192 atoms, 20 k-points, cell with vacuum): 5.5 min on 32 vCPUs (AMD EPYC).", "r²SCAN relaxation in a fixed cell, 4 runs (cell with vacuum): from 11 s (32 atoms, 9 k-points, 5 steps) to 46 s (80 atoms, 6 k-points, 4 steps) on 16 vCPUs (AMD EPYC), summing to 96 s.", "r²SCAN single point with band energies, 2 runs (cell with vacuum): 28 s (48 atoms, 9 k-points, bands at 11 k-points) and 87 s (80 atoms, 6 k-points, bands at 14 k-points) on 16 vCPUs (AMD EPYC).", "r²SCAN single point with band energies (16 atoms, 3×3×3 k-mesh, bands at 1 k-point): 7 s on 4 vCPUs (AMD EPYC).", "HSE06 single point with band energies (16 atoms, 3×3×3 k-mesh, bands at 2 k-points): 21 s on 16 vCPUs (AMD EPYC).", "HSE06 single point, 2 runs (4 k-points, cell with vacuum): 3.3 min (32 atoms) and 8.5 min (48 atoms) on 16 vCPUs (AMD EPYC).", "Together these used 15 vCPU-hours.", "These runs were for 6 cuts of its faces together."]}}